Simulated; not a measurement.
{"formula": "TlSrSeBr", "space_group": "R3m", "property": "band gap", "method": {"name": "HSE06, without phonons or spin–orbit coupling, but for the values that name the coupling", "program": "dft", "known_error": "In our tests on ten halides of Tl or Pb, HSE06 without spin–orbit coupling missed the measured gap by 0.3 eV on average, either way."}, "notes": ["The change that spin–orbit coupling makes to the gap is from HSE06 made self-consistent with it.", "In our tests on five halides of Tl or Pb, HSE06's gap with the coupling was 0.4 to 1.0 eV narrower than the measured one.", "Coordinates of k are in the reciprocal axes of the conventional cell."], "structure": {"cell": {"a": 4.411, "c": 24.059}, "sites": [["Tl", "3a", 0, 0, 0], ["Sr", "3a", 0, 0, 0.1881], ["Se", "3a", 0, 0, 0.591], ["Br", "3a", 0, 0, 0.7811]], "relaxed_in": "r²SCAN+rVV10", "starting_structure": "a calculated one from the Alexandria database"}, "values": {"band_gap_eV": 3.09, "gap_type": "direct", "valence_top_at": "zone-boundary point k = (0, 0, 1.5)", "conduction_bottom_at": "zone-boundary point k = (0, 0, 1.5)", "least_direct_gap_eV": 3.09, "band_gap_with_spin_orbit_eV": 2.92, "least_direct_gap_with_spin_orbit_eV": 2.92}, "ground_state": {"method": "r²SCAN+rVV10", "program": "dft", "energy_above_hull_meV_per_atom": 33, "band_gap_eV": 2.78, "band_gap_with_spin_orbit_eV": 2.6, "magnetic_order": "none"}, "run_times": {"this_property": ["HSE06 single point with band energies, 2 runs (4 atoms): 6 s (32 k-points, bands at 1 k-point) and 12 s (75 k-points, bands at 3 k-points) on 16 vCPUs (Intel Xeon).", "HSE06+SOC single point with band energies (4 atoms, 32 k-points, bands at 1 k-point): 40 s on 16 vCPUs (Intel Xeon).", "Together these used 15 vCPU-minutes."]}}